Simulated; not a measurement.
{"formula": "NH4VBP2O8(OH)", "space_group": "P2_1/c", "property": "a calculation that gave no result", "of": {"calculation": "magnetocrystalline anisotropy", "settings": {"functional": "r2SCAN", "self-consistent": false}}, "method": {"name": "magnetocrystalline anisotropy, for the crystal as relaxed in r²SCAN+U (U = 1 eV on V)", "program": "dft"}, "notes": ["The remaining notes are on the crystal's structure and ground state.", "In our tests on oxides, the gap in r²SCAN with a U missed measured ones by 0.5 eV on average, and was about as often too wide as too narrow.", "r²SCAN+U can choose the wrong magnetic order, or give one to a crystal that really has none."], "caution": "The crystal's structure or ground state is in some doubt; see the notes after the results.", "structure": {"cell": {"a": 9.457, "b": 8.256, "c": 9.772, "beta": 103.71}, "sites": [["N", "4e", 0.1704, 0.0929, 0.0665], ["H", "4e", 0.1024, 0.1858, 0.0232], ["H", "4e", 0.1361, 0.0459, 0.1516], ["H", "4e", 0.1699, 0.0038, -0.0073], ["H", "4e", 0.2733, 0.1363, 0.1049], ["H", "4e", 0.3922, 0.09, 0.4999], ["V", "4e", 0.2126, 0.6527, 0.9333], ["B", "4e", 0.3317, 0.065, 0.6902], ["P", "4e", 0.0768, 0.5614, 0.2043], ["P", "4e", 0.4219, 0.7446, 0.7204], ["O", "4e", 0.0735, 0.5114, 0.8039], ["O", "4e", 0.084, 0.6672, 0.0786], ["O", "4e", 0.1164, 0.6515, 0.3462], ["O", "4e", 0.1865, 0.0833, 0.7155], ["O", "4e", 0.3113, 0.05, 0.5345], ["O", "4e", 0.3475, 0.6297, 0.801], ["O", "4e", 0.3706, 0.7263, 0.5614], ["O", "4e", 0.4081, 0.5758, 0.2639], ["O", "4e", 0.4098, 0.2146, 0.7369]], "relaxed_in": "r²SCAN+U (U = 1 eV on V)", "starting_structure": "a measured one from the Crystallography Open Database"}, "ground_state": {"method": "r²SCAN+U", "program": "dft", "energy_above_hull_meV_per_atom": 0, "magnetic_order": "antiferromagnetic", "kind_of_order_is_decided_in_this_method": false}, "notes_on_the_results": {"notes": ["The anisotropy is not settled, since the spins' response to spin–orbit coupling comes out unstable. An unstable response may be the method's fault, or the calculated collinear order may be no minimum.", "The remaining notes are on the crystal's structure and ground state.", "The magnetic order is undecided, since the lowest states are too close to rank with confidence.", "The gap depends on the order: in r²SCAN+U and on the same k-points, another state, with a net moment of 1.0 μB per formula unit, has a gap that is 0.10 eV narrower."]}, "run_times": {"this_calculation": ["r²SCAN single point with force-theorem magnetic anisotropy, stopped by an error, 2 runs (76 atoms, 18 k-points, spin-polarised): 3.4 to 3.5 min each on 16 vCPUs (AMD EPYC).", "r²SCAN single point with force-theorem magnetic anisotropy, stopped by an error (76 atoms, 18 k-points, spin-polarised): 2.6 min on 32 vCPUs (AMD EPYC).", "Together these used 3.2 vCPU-hours."]}}